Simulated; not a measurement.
{"formula": "Sm3FeAlS7", "space_group": "P6_3", "property": "dielectric response", "method": {"name": "r²SCAN finite displacements for the vibrations and the Born charges, by forces and Berry phases, and PBEsol+U (U = 3.5 eV on Fe) perturbation theory for the electronic permittivity, at 0 K, in its magnetic order and averaged over that order's domains", "program": "our DFT code", "known_error": "In our tests on magnetic insulators, nearly all with a U, PBEsol's electronic permittivity on its own structures was typically 17% above the measured one (17 crystals, whose mean errors ran from 5 to 40%), and in CrN, where it stood in as it does here, both permittivities were about 35% above those of one measured film, but no tested crystal had 4f in the core."}, "notes": ["The indices and the reflectance, at normal incidence, hold well below the gap and above the vibrations, and the polarisability is by Clausius and Mossotti's relation. A single permittivity is a mean over directions, and the single index and the reflectance follow from the mean electronic permittivity. The principal indices are listed lowest first, and the birefringence is their spread.", "Tensors have x along a and y in the plane of a and b, and a Born tensor is that of the atom at its site's listed position, with a row for each direction of the field. An element's sites are numbered in the structure's order.", "The listed frequencies are harmonic, at Γ and transverse, with each degenerate set given once. Stability away from Γ wasn't calculated.", "The static permittivity is for a cell that keeps its shape, so it leaves out any part from a piezoelectric strain.", "The remaining notes are on the crystal's structure and ground state.", "Sm is calculated as trivalent, with its 4f electrons held in the core, so their moment and levels are left out. Its PAW file is pslibrary's, regenerated with an added f projector that was set by agreement with VASP.", "Sm's empty 4f level may really lie below the conduction band, and narrow the gap.", "r²SCAN can choose the wrong magnetic order, or give one to a crystal that really has none."], "caution": "Some of these results are doubtful; see the notes after them.", "structure": {"cell": {"a": 9.79, "c": 6.169}, "sites": [["Sm", "6c", 0.1528, 0.377, 0], ["Fe", "2a", 0, 0, 0.3202], ["Al", "2b", "1/3", "2/3", 0.4231], ["S", "2b", "1/3", "2/3", 0.784], ["S", "6c", 0.0935, 0.5714, 0.2738], ["S", "6c", 0.0985, 0.2347, 0.5797]], "relaxed_in": "r²SCAN", "starting_structure": "a calculated one from the Materials Project"}, "values": {"static_permittivity": 16.9, "electronic_permittivity": 7.62, "ionic_permittivity": 9.32, "refractive_index": 2.76, "principal_refractive_indices": [2.749, 2.749, 2.781], "birefringence": 0.032, "reflectance_below_the_gap": 0.219, "electronic_polarisability_Å3_per_formula_unit": 42.1, "static_permittivity_tensor": [[16.8, 0, 0], [0, 16.8, 0], [0, 0, 17.3]], "electronic_permittivity_tensor": [[7.56, 0, 0], [0, 7.56, 0], [0, 0, 7.74]], "born_charges_e": [{"site": "Sm", "mean": 4.16, "tensor": [[3.45, -0.21, 0.16], [-0.11, 5.29, 0.62], [0.18, 0.03, 3.74]]}, {"site": "Fe", "mean": 1.93, "tensor": [[1.49, -0.02, 0], [0.02, 1.49, 0], [0, 0, 2.8]]}, {"site": "Al", "mean": 2.61, "tensor": [[2.4, 0.05, 0], [-0.05, 2.4, 0], [0, 0, 3.02]]}, {"site": "S1", "mean": -2.41, "tensor": [[-2.29, 0.01, 0], [-0.01, -2.29, 0], [0, 0, -2.66]]}, {"site": "S2", "mean": -2.36, "tensor": [[-2.55, 0.3, 0.22], [0.34, -2.52, -0.14], [0.36, -0.11, -2.02]]}, {"site": "S3", "mean": -2.5, "tensor": [[-2.47, -0.03, 0.1], [-0.13, -2.27, -0.43], [0.04, -0.22, -2.78]]}], "infrared_active_frequencies_cm-1": [49, 79, 93, 95, 121, 143, 160, 167, 179, 179, 198, 202, 224, 230, 241, 268, 268, 288, 295, 360, 436, 476], "permittivity_that_each_adds": [0.02, 0.04, 0.11, 0.08, 0.21, 2.16, 0.47, 0.38, 0.37, 1.85, 2.12, 0.0, 0.14, 0.02, 0.01, 0.71, 0.09, 0.11, 0.0, 0.01, 0.26, 0.15], "other_optical_frequencies_cm-1": [71, 75, 86, 91, 97, 114, 132, 149, 166, 184, 186, 204, 209, 230, 241, 249, 259, 260, 274, 285, 296, 362, 450, 480], "highest_polar_longitudinal_frequency_cm-1": 493}, "ground_state": {"method": "r²SCAN", "program": "our DFT code", "energy_above_hull_meV_per_atom": 3, "magnetic_order_without_4f_moments": "antiferromagnetic"}, "notes_on_the_results": {"notes": ["Perturbation theory here doesn't take r²SCAN with spin, so the electronic permittivity is PBEsol+U's, on the same structure. HSE06 gave no electronic permittivity. The electrons did not reach self-consistency. So PBEsol stood in for HSE06, with a U of 3.5 eV on Fe. In our tests PBEsol+U's value was 8 to 34% above HSE06's in seven magnets, and 81% in one with a narrow gap, so it doesn't compare well with another crystal's in HSE06.", "Of the 9.32 that the ions add to the mean permittivity, 2.16 comes from the vibration at 143 cm⁻¹ (kinetic energy 51% S, 26% Sm and 22% Al), 2.12 from that at 198 cm⁻¹ (70% S and 21% Fe) and 1.85 from that at 179 cm⁻¹ (60% S, 23% Sm and 16% Fe). The lowest vibration that adds 0.1 or more is at 93 cm⁻¹ (70% Sm and 24% Fe), and adds 0.11. The polar vibrations' mean frequency, weighted by what each adds and taken over inverse squares, is 171 cm⁻¹. That leaves out those under 93 cm⁻¹, which together add only 0.07.", "The lowest optical vibration's kinetic energy is 87% Sm and 12% S, and the highest one's 62% Al and 38% S.", "With so narrow a gap the electronic permittivity can be far off.", "A comparison in PBEsol, with a U of 3.5 eV on Fe, on the crystal relaxed again, gave no result. One of its runs stopped before its end. That relaxation, and any run in PBEsol with phonons or Berry phases, count in this record's times, but not in its values.", "The remaining notes are on the crystal's structure and ground state.", "A distortion to a lower symmetry strains the crystal by up to 0.5% and shifts atoms by up to 0.04 Å, which is averaged out in the structure that is given.", "Without a U, the gap in r²SCAN of a compound with moments on an open d shell can be several times too narrow."]}, "run_times": {"this_property": ["Our DFT code, r²SCAN finite-difference Γ-point phonons with their ground state (24 atoms, 48 k-points, spin-polarised): 3.8 h on 16 vCPUs (Intel Xeon).", "Our DFT code, r²SCAN single point with Berry-phase polarisation, 73 runs (24 atoms, 96 k-points, spin-polarised): 70 s to 3.4 min each on 16 vCPUs, summing to 2.4 h.", "Our DFT code, HSE06 single point, with its SCF unconverged, 2 runs (24 atoms, 24 k-points, spin-polarised): 4.5 to 9.1 min each on 16 vCPUs (Intel Xeon).", "Our DFT code, PBEsol+U single point, 6 runs (24 atoms, spin-polarised): from 19 s (12 k-points, light settings) to 81 s (24 k-points) on 4 vCPUs, summing to 4.2 min.", "Our DFT code, PBEsol+U single point (24 atoms, 80 k-points, spin-polarised): 2.1 min on 16 vCPUs (Intel Xeon).", "Our DFT code, PBEsol+U search for the lowest filling of the orbitals, 3 runs (24 atoms, 9 k-points, spin-polarised, light settings): 31 to 54 s each on 4 vCPUs (Intel Xeon), summing to 2.0 min.", "Our DFT code, PBEsol+U single point with band energies, 4 runs (24 atoms, 80 k-points, spin-polarised): from 2.4 min (bands at 107 k-points) to 4.0 min (bands at 110 k-points) on 16 vCPUs, summing to 14 min.", "Our DFT code, PBEsol+U single point with band energies, 2 runs (24 atoms, 80 k-points, spin-polarised): 10 min (bands at 96 k-points) and 15 min (bands at 60 k-points) on 4 vCPUs (Intel Xeon).", "Our DFT code, PBEsol+U DFPT permittivity and Born charges with their ground state (24 atoms, 36 k-points, 288-point k-mesh for the field's response in a reduced basis, spin-polarised): 12 min on 32 vCPUs (Intel Xeon).", "Our DFT code, PBEsol+U relaxation, 2 runs (24 atoms, spin-polarised): 24 s (80 k-points, 2 steps) and 51 s (24 k-points, 13 steps) on one H100 GPU.", "Our DFT code, PBEsol+U DFPT Γ-point phonons, permittivity and Born charges with their ground state, unfinished (24 atoms, 36 k-points, spin-polarised): 2.0 h on 16 vCPUs (Intel Xeon).", "Together these used 148 vCPU-hours and 74 s of an H100."]}}